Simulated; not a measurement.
{"formula": "SrCaCu4Ge2", "space_group": "P-6m2", "property": "orbital make-up of the electronic states", "method": {"name": "r²SCAN, with Löwdin's projections of the states", "program": "our DFT code", "known_error": "In our tests on 61 crystals, our DFT code and VASP agreed within 0.05 eV on a centre and 1 point on a share nine times in ten, but another choice of orbitals often changes a share by 10 to 60% of itself, and typically moves a centre by 0.1 eV, or by 0.3 for an early metal's d and 0.7 for a metal's p."}, "notes": ["Our DFT code projects the states on free atoms' orbitals, made orthogonal by Löwdin's method, and our own script averages over energy, so counts and shares are approximate.", "A shell's centre is the mean energy of the middle 80% of its filled states, over all its element's atoms, and its marks are the means around their 10% and 90% points. Its count includes its share of the bonds, so a formally empty shell has one too.", "Energies are from the Fermi level, and states are counted down to −12 eV, or −17 for Ge 4s and Ge 4p. A shell may have gaps between its marks, so its centre is a mean and needn't be a level. Weight in a distant band can pull a mark far out, and the centre too.", "Densities of states are of both spins, and are converged to about 5%, except beside narrow peaks and in dips. Those at the Fermi level are averaged over about 0.1 eV, so beside a steep edge they take in its tail.", "The rest of the states lies in shells that aren't named, such as most elements' outer s, or in no orbital, as between the atoms. Most metals' empty p shells aren't projected on, so their neighbours' counts and shares take in part of that weight.", "The empty d shells of Sr and Ca are projected on for the shares, and not for the counts.", "The d shells of Sr and Ca are wide enough to take in part of the neighbours' states, so their weight at the Fermi level can be too high."], "structure": {"cell": {"a": 4.182, "c": 10.226}, "sites": [["Sr", "1a", 0, 0, 0], ["Ca", "1d", "1/3", "2/3", 0.5], ["Cu", "2g", 0, 0, 0.3045], ["Cu", "2h", "1/3", "2/3", 0.2191], ["Ge", "2i", "2/3", "1/3", 0.2537]], "relaxed_in": "r²SCAN", "starting_structure": "a calculated one from the Open Quantum Materials Database"}, "values": {"filled_shells": {"Cu 3d": {"electrons_per_atom": 9.8, "centre_eV": -3.47, "lower_mark_eV": -4.5, "upper_mark_eV": -2.6}, "Ge 4s": {"electrons_per_atom": 1.6, "centre_eV": -9.23, "lower_mark_eV": -10.5, "upper_mark_eV": -3.4}, "Ge 4p": {"electrons_per_atom": 3.9, "centre_eV": -3.2, "lower_mark_eV": -6.0, "upper_mark_eV": -0.7}}, "states_at_the_fermi_level_per_eV_per_atom": 0.3, "mean_states_per_eV_per_atom_in_ranges_from_the_fermi_level": {"−1.5 to 0 eV": 0.39, "−0.3 to 0 eV": 0.3, "0 to 0.3 eV": 0.33, "0 to 1.5 eV": 0.35}, "shares_at_the_fermi_level_percent": {"Ge 4p": 24, "Sr 4d": 17, "Ca 3d": 15, "Cu 3d": 13, "Ge 4s": 2, "the rest": 29}, "states_at_the_fermi_level_per_eV_per_atom_of_its_element": {"Sr 4d": 0.4, "Ca 3d": 0.35, "Cu 3d": 0.076, "Ge 4s": 0.029, "Ge 4p": 0.29}}, "ground_state": {"method": "r²SCAN", "program": "our DFT code", "energy_above_hull_meV_per_atom": 76, "magnetic_order": "none"}, "notes_on_the_results": {"notes": ["Within 1.5 eV of the Fermi level the density of states, per eV and atom and averaged over about 0.1 eV, is highest (0.55) at +0.65 eV. Within 1.5 eV of the Fermi level it is lowest (0.22) at +1.20 eV."]}, "run_times": {"this_property": ["Our DFT code, r²SCAN single point with density of states, 2 runs (8 atoms, 400 k-points, 2,268-point k-mesh for the density of states): 81 to 88 s each on 4 vCPUs (AMD EPYC).", "Of these, the runs added for the analysis of the shells (methods run: r²SCAN) used 5.4 vCPU-minutes.", "Of these, the runs added for the analysis of the Fermi level (methods run: r²SCAN) used 5.9 vCPU-minutes.", "A calculation may also rest on runs that weren't added for it."]}}